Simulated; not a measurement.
{"formula": "Ce2(CN2)NCl", "space_group": "Cmmm", "property": "lattice thermal conductivity", "of": {"temperature_K": 300}, "method": {"name": "the phonons' Boltzmann equation with three-phonon, four-phonon and isotope scattering but none by spins, and wave-like tunnelling between branches, on forces from r²SCAN", "program": "The DFT code, phono3py 4.13 and FourPhonon 1.3, with our own scripts for the force constants", "known_error": "In our test of r²SCAN near 300 K on 44 crystals that are bonded in three dimensions, it lay typically 13% above single crystals' measured values and 50% above polycrystals', and one in ten was off by a factor of 2. None of those was a metal or a magnet, or held hydrogen."}, "notes": ["The conductivity is a mean over directions, for the perfect lattice as it is at 0 K, whether or not that survives to this temperature.", "The force constants were fitted to the forces in 50 randomly displaced supercells, without the long-range forces of Born charges, for which the crystal's gap in r²SCAN is too narrow.", "The strongest bonds set the cubic forces' share, which says little of a loosely held atom.", "The carriers' medians are weighted by the heat that each mode carries, and that of the free path needn't be the product of the other two. These medians follow whichever modes still carry the heat, so more scattering can raise them.", "The carriers' speed along a direction is only its part that way, and the figures that name no direction are of the mean.", "Branches are counted from the lowest at each wavevector.", "The phonons' mesh has 650 wavevectors, and a listed mode's share of the heat is that of all its equivalent wavevectors together. The modes nearest Γ also stand for the longer waves that the mesh misses, so their shares, and those of the lowest frequencies, depend on the mesh. The four-phonon rates are sampled at random, so the lifetime and share of a mode that is scattered mostly that way can be far off.", "Tunnelling between branches is in the conductivity, and is left out of the shares of the heat and of the medians.", "An element's sites are numbered in the order in which the structure lists them.", "The heat capacity and the diffusivity too are the vibrations' alone.", "Wavevectors q are in the reciprocal axes of the conventional cell.", "The remaining notes are on the crystal's structure and ground state.", "r²SCAN leaves the 4f electron of trivalent Ce at the Fermi level, which can make an insulator a metal. A partly filled 4f shell has several states in r²SCAN, and a calculation can end in one that is up to 0.1 eV per atom above the lowest.", "Beside the open 4f shell of trivalent Ce, Eu or Yb, the gap in r²SCAN usually opens at the 4f levels, and was 4 to 8 times too narrow in our tests on five oxides.", "r²SCAN can choose the wrong magnetic order, or give one to a crystal that really has none."], "caution": "Some of these results are doubtful; see the notes after them.", "structure": {"cell": {"a": 9.445, "b": 13.356, "c": 3.887}, "sites": [["Ce", "4g", 0.2101, 0, 0], ["Ce", "4j", 0, 0.3649, 0.5], ["C", "4e", 0.25, 0.25, 0], ["N", "4h", 0.3438, 0, 0.5], ["N", "8p", 0.173, 0.3238, 0], ["Cl", "4j", 0, 0.1232, 0.5]], "relaxed_in": "r²SCAN", "starting_structure": "a measured one from the Crystallography Open Database"}, "values": {"conductivity_W_per_m_K": 3.1, "conductivity_by_axis_W_per_m_K": {"a": 2.1, "b": 2.3, "c": 5.0}, "isotopically_pure_conductivity_W_per_m_K": 3.1, "conductivity_in_100_nm_grains_W_per_m_K": 2.4, "conductivity_by_axis_within_one_100_nm_grain_W_per_m_K": {"a": 1.5, "b": 1.6, "c": 4.0}, "frequency_below_which_heat_is_carried_in_100_nm_grains_cm-1": {"50%": 72, "90%": 221}, "percent_of_heat_by_the_lowest_three_branches_in_100_nm_grains": 57, "lattice_thermal_diffusivity_mm2_per_s": 1.7, "isochoric_heat_capacity_MJ_per_m3_K": 1.85, "heat_carriers": {"median_free_path_nm": 15, "median_speed_km_per_s": 2.3, "median_lifetime_ps": 6.6, "percent_of_heat_capacity_that_carries_half_the_heat": 1.8}, "heat_carriers_along_the_best_direction": {"median_speed_km_per_s": 1.9, "median_lifetime_ps": 5.3, "percent_of_heat_capacity_that_carries_half_the_heat": 2.5}, "heat_carriers_along_the_worst_direction": {"median_speed_km_per_s": 1.6, "median_lifetime_ps": 11, "percent_of_heat_capacity_that_carries_half_the_heat": 0.3}, "frequency_below_which_heat_is_carried_cm-1": {"50%": 58, "90%": 157}, "percent_of_heat_by_frequency_cm-1": {"0 to 50": 43, "50 to 100": 35, "100 to 150": 12, "150 to 200": 3, "200 to 250": 3, "250 to 300": 2, "over 300": 3}, "percent_of_heat_by_branch": {"1": 14, "2": 28, "3": 25, "4": 6, "5": 3, "6": 4, "7 to 42": 21}, "modes_that_carry_the_most_heat": [{"branch": 3, "at": "q = (1/5, 0, 0)", "equivalent_wavevectors": 2, "frequency_cm-1": 33, "speed_km_per_s": 4.4, "lifetime_ps": 45, "percent_of_heat": 3.6}, {"branch": 3, "at": "q = (0, 1/5, 0)", "equivalent_wavevectors": 2, "frequency_cm-1": 27, "speed_km_per_s": 5.2, "lifetime_ps": 50, "percent_of_heat": 3.4}, {"branch": 2, "at": "q = (1/5, 0, 1/13)", "equivalent_wavevectors": 4, "frequency_cm-1": 25, "speed_km_per_s": 2.5, "lifetime_ps": 79, "percent_of_heat": 3.2}, {"branch": 3, "at": "q = (0, 0, 1/13)", "equivalent_wavevectors": 2, "frequency_cm-1": 33, "speed_km_per_s": 4.9, "lifetime_ps": 35, "percent_of_heat": 3.1}, {"branch": 3, "at": "q = (1/5, 1/5, 0)", "equivalent_wavevectors": 4, "frequency_cm-1": 42, "speed_km_per_s": 4.7, "lifetime_ps": 17, "percent_of_heat": 2.4}, {"branch": 3, "at": "q = (0, 1/5, 1/13)", "equivalent_wavevectors": 4, "frequency_cm-1": 38, "speed_km_per_s": 4.4, "lifetime_ps": 20, "percent_of_heat": 2.3}, {"branch": 2, "at": "q = (1/5, 1/5, 0)", "equivalent_wavevectors": 4, "frequency_cm-1": 24, "speed_km_per_s": 2.6, "lifetime_ps": 39, "percent_of_heat": 1.7}, {"branch": 2, "at": "q = (0, 1/5, 1/13)", "equivalent_wavevectors": 4, "frequency_cm-1": 22, "speed_km_per_s": 2.8, "lifetime_ps": 33, "percent_of_heat": 1.6}], "heat_capacity_weighted_anharmonic_linewidth_percent_of_frequency": 2.2, "cubic_forces_at_classical_thermal_displacements_percent_of_harmonic": 16, "four_phonon_percent_of_heat_carrying_phonons_scattering": 16, "tunnelling_percent_of_conductivity": 5}, "ground_state": {"method": "r²SCAN", "program": "dft", "energy_above_hull_meV_per_atom": 0, "magnetic_order": "ferromagnetic", "kind_of_order_is_decided_in_this_method": false}, "notes_on_the_results": {"notes": ["The forces are those of the ferromagnetic state that was calculated, at 0 K. Its spins then have less symmetry than the crystal, so the fit averages the force constants over their domains, and misses the harmonic forces by 3.4%. Heat that the spins carry is left out, and so is their scattering of phonons. That scattering would lower the lattice's part, above all where the spins are disordered. In our test at 300 K, MnF₂, MnO and MnTe, and NiO and Fe₂O₃ with a U, came out at 0.7 to 1.4 times their measured conductivities, but Cr₂O₃ at 3.4 times.", "The conductivity would be 28% higher without four-phonon scattering, and 6% lower in the relaxation-time approximation.", "Our own correction for the longest sound waves, which phono3py's mesh samples poorly, gives 10% of the conductivity.", "The grains' walls are taken to scatter every phonon. The conductivity in grains includes 0.17 W/(m K) of tunnelling, which was calculated again with the walls' scattering added to the modes' widths. The values by axis within one grain include tunnelling.", "Tunnelling isn't calculated again for the mean values without four-phonon scattering and with one isotope of each element, but is held at 0.17 W/(m K).", "By the fitted force constants, the lowest optical mode at Γ is 67 cm⁻¹, with 92% of its kinetic energy on Ce (64% on Ce1 and 28% on Ce2); and the lowest mode of the waves that double the cell, at q = (1/2, 1/2, 0), is 24 cm⁻¹, moving the atoms mostly along c, with 86% of its kinetic energy on Ce (49% on Ce1 and 37% on Ce2) and 11% on N. Under 40 cm⁻¹ the fit can be off by tens of cm⁻¹, and can hide a weak instability. A mode can be low because its atoms are heavy, so these shares needn't show which atom is held most loosely.", "The fitted force constants give no imaginary phonon.", "Its harmonic spectrum, by frozen waves, isn't settled, since shifts of the atoms by about 0.003 Å changed the energy or the moments by more than harmonic forces allow. So its stability isn't known, and the same may have spoilt the numbers here.", "The remaining notes are on the crystal's structure and ground state.", "The magnetic order is undecided, since an order that lay near or below parallel spins in rougher runs has no final run on this structure.", "A distortion to a lower symmetry shifts atoms by up to 0.02 Å, which is averaged out in the structure that is given."]}, "run_times": {"this_property": ["Drawing of randomly displaced supercells: 3 s on 4 vCPUs (AMD EPYC).", "r²SCAN single point, 53 runs (spin-polarised): from 6.2 min (84 atoms, 18 k-points) to 48 min (140 atoms, 12 k-points) on 16 vCPUs, summing to 18 h.", "r²SCAN single point (140 atoms, 18 k-points, spin-polarised): 25 min on 32 vCPUs (AMD EPYC).", "phono3py and FourPhonon, phonon Boltzmann transport with three-phonon scattering and randomly sampled four-phonon processes, after a fit of force constants to given forces (14 atoms, 650 three-phonon q-points): 3.8 min on 16 vCPUs (AMD EPYC).", "Together these used 304 vCPU-hours."]}}